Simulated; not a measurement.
{"formula": "CsPbAlTe3", "space_group": "Cmcm", "property": "relaxed structure and formation energy", "method": {"name": "r²SCAN+rVV10", "program": "dft"}, "notes": ["A learned potential took the relaxation's first steps, and DFT finished it. No distortion of lower symmetry was looked for, except any that an order of spins or orbitals brings, so the crystal may be unstable against one.", "The values with spin–orbit coupling rest on a further run, with no atom moved. All the others leave it out. In our tests on four compounds of Pb, formation energies lay 0.12 eV per atom below measured enthalpies on average without the coupling, and 0.03 below with it.", "The hull is built from a list of measured and predicted phases of these elements, in the same method. Most of those were relaxed by a learned potential and then loosely by DFT, which in a few left the potential's cell as it was.", "Without spin–orbit coupling, which lowers free atoms of Tl, Pb, Bi and Po, the cohesive energy is too high.", "A label such as Te1 counts that element's sites, in the structure's order.", "The formation energy is relative to bcc Cs, fcc Pb, fcc Al and trigonal Te.", "Our list of phases has no other structure of this formula, so none was compared.", "Without spin–orbit coupling, the gap in r²SCAN+rVV10 of a compound of Pb, Bi or Po can be far wider than the real one, as it is in PbTe and Bi₂Te₃.", "With spin–orbit coupling a gap in r²SCAN+rVV10 is usually too narrow, so it needn't be nearer the real one than the gap without."], "values": {"formation_energy_eV_per_atom": -0.793, "energy_above_hull_meV_per_atom": 36, "cohesive_energy_eV_per_atom": 3.32, "band_gap_eV": 1.01, "gap_is_direct": false, "least_direct_gap_eV": 1.28, "density_g_per_cm3": 5.42, "volume_Å3_per_atom": 38.32, "magnetic_order": "none", "formation_energy_with_spin_orbit_eV_per_atom": -0.754, "band_gap_with_spin_orbit_eV": 0.79, "least_direct_gap_with_spin_orbit_eV": 0.91, "dimensions_of_bonding": 3, "is_polar": false, "nearest_neighbours_Å": {"Al–Te": 2.59, "Pb–Te": 3.17, "Cs–Te": 3.85}, "neighbours": {"Cs": "8 Te (2 at 3.85, 4 at 3.88 and 2 at 4.30 Å) and 2 Al at 4.25 Å", "Pb": "6 Te (2 at 3.17 and 4 at 3.24 Å) [PbTe₆ octahedron, angles 85 to 95°]", "Al": "4 Te (2 at 2.59 and 2 at 2.78 Å) [AlTe₄ tetrahedron, angles 107 to 118°]", "Te1": "2 Al at 2.78 Å (107° apart), 2 Pb at 3.17 Å and 2 Cs at 3.85 Å", "Te2": "1 Al at 2.59 Å, 2 Pb at 3.24 Å and 3 Cs (2 at 3.88 and 1 at 4.30 Å)"}, "shortest_distances_of_other_pairs_Å": {"Pb–Al": 3.88}, "lowest_mixture_of_other_formulas": [{"formula": "CsAlTe2", "space_group": "C2/c", "share_of_atoms": 0.667, "formation_energy_eV_per_atom": -1.0, "structure_is_from": "Alexandria"}, {"formula": "PbTe", "space_group": "Fm-3m", "share_of_atoms": 0.333, "formation_energy_eV_per_atom": -0.489, "structure_is_from": "the Materials Project"}], "energy_above_that_mixture_meV_per_atom": 36}, "structure": {"cell": {"a": 4.449, "b": 16.846, "c": 12.269}, "sites": [["Cs", "4c", 0, 0.2655, 0.25], ["Pb", "4a", 0, 0, 0], ["Al", "4c", 0, 0.5507, 0.25], ["Te", "4c", 0, 0.9522, 0.25], ["Te", "8f", 0, 0.3697, 0.5696]], "relaxed_in": "r²SCAN+rVV10", "before_relaxation": {"source": "a calculated one from the Open Quantum Materials Database", "space_group": "Cmcm", "cell": {"a": 4.523, "b": 17.341, "c": 12.472}, "sites": [["Cs", "4c", 0, 0.2597, 0.25], ["Pb", "4a", 0, 0, 0], ["Al", "4c", 0, 0.5456, 0.25], ["Te", "4c", 0, 0.9501, 0.25], ["Te", "8f", 0, 0.3746, 0.5732]]}}, "notes_on_the_results": {"notes": ["Through its 6 Te, Pb shares edges with 2 Pb and 4 Al, and corners with 2 Pb (Pb–Te–Pb 151°). Through its 4 Te, Al shares edges with 4 Pb, and corners with 2 Al (Al–Te–Al 107°). That count leaves out Cs.", "No moments survive from a start with parallel spins.", "The band gap is indirect, from a point near k = (0.19, 0, 0) to the zone-boundary point k = (0, 1, 0). The least direct gap lies at the zone-boundary point k = (0, 1, 0). Here k is in the reciprocal axes of the conventional cell."], "on_the_method": {"known_error": "On compounds with a large volume per atom in our tests, it missed measured formation enthalpies by 0.06 eV per atom and volumes by 1.7% on average. Its competing phases and elements may have used any of our builds. Put on one zero, their energies agreed within 0.13 meV per atom in nine of ten, but about one magnetic run in fifty ended in another state."}}, "run_times": {"relaxation_and_ground_state": ["The learned potential PET-MAD, first guess at the structure, which DFT may not use (12 atoms): 16 s on 4 vCPUs (Intel Xeon).", "r²SCAN+rVV10 single point, 2 runs (12 atoms): 9 s (20 k-points) and 15 s (24 k-points, spin-polarised) on 4 vCPUs.", "r²SCAN+rVV10 relaxation, 2 runs (12 atoms): 14 s (24 k-points, 7 steps) and 19 s (96 k-points, 6 steps) on 16 vCPUs (Intel Xeon).", "r²SCAN+rVV10 single point with band energies (12 atoms, 24 k-points, bands at 49 k-points): 10 s on 16 vCPUs (Intel Xeon).", "r²SCAN+rVV10 single point with band energies (12 atoms, 24 k-points, bands at 17 k-points): 26 s on 4 vCPUs (Intel Xeon).", "r²SCAN+rVV10+SOC single point with band energies, 2 runs (12 atoms, 20 k-points): 12 s (with a search for the band edges over many further k-points) and 17 s (bands at 12 k-points) on 16 vCPUs (Intel Xeon).", "Together these used 24 vCPU-minutes."]}}